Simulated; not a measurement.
{"what": "The passage of one Rh atom through monolayer h-BN with no defect, at 4% biaxial tension.", "series": ["Metals through monolayer h-BN with no defect, at 4% biaxial tension (the metal changes)", "Rh through monolayer h-BN with no defect, under biaxial tension (the strain changes)"], "method": "Plane-wave PAW DFT in our DFT code, with a smooth cutoff about 510 eV, Gaussian smearing of 0.01 eV, a dipole correction and a search for lower electronic states at each minimum and top. Structures, and every value that names no other method, are from r²SCAN+rVV10 on Γ alone, at its own lattice constant. The values of HSE06+rVV10, rev-vdW-DF2, RPBE are single points at those structures, and not their own minima or saddles. HSE06's rVV10 has our DFT code's own fitted damping. RPBE has no dispersion. The periodic cell is neutral, with one guest, and the sheet free-standing, with no substrate, metal film or field. Energies are static, with no zero-point or thermal terms, and with collinear spin and no spin–orbit coupling.", "search": "The learned potential PET-MAD-S 1.6 proposed the structures: it dropped the atom on up to ten spots of each face (or of one, where they're alike) and put it at 16 random places in the sheet, all within 2.3 Å of the cell's middle, and relaxed 7 ways through, of which 2 had their minima relaxed in DFT. The minima and tops given here were then relaxed in r²SCAN+rVV10, with every atom free and the cell fixed, the tops by a climbing elastic band. The atom was also dropped on any of the usual sites that those lacked in r²SCAN+rVV10 itself. The path is the lowest over all those hops, which may be joined through copies by symmetry. Hops that looked far lower than the highest weren't climbed. No path was tried on which the atom stays behind in place of one of the sheet's, so a lower route may exist.", "lab_check": "The barriers are unchecked, as we found no measured one for a metal's passage through a known opening. Against related measurements, mostly on supported sheets or bulk crystals, r²SCAN+rVV10 missed two of our marks. Taking a top under the free atom's energy plus 0.3 eV as passable, it gave 4 of 5 reported outcomes (3 of them inferred with DFT's help), but not the only one that was blocked, Au at bilayer silica. For K on graphene it gave a binding 46% (0.46 eV) stronger, and a height just over 7% lower, than those on graphite, against marks of 25% and 7%. It met our marks on 6 bond lengths in graphene's holes (1.2% off on average; 4 are EXAFS fits of N-doped carbon powders) and on adatoms' sites and magnetism (5 of 6 right, but not Co's site).", "known_errors": "The search can miss a lower path or minimum. A second one, with other random starts and twice the effort, moved 5 of 58 random cases' barriers by over 0.1 eV: one down by 0.4 eV (53%), and four up by 8 to 14%. Another learned potential led DFT to a barrier over 0.1 eV lower in 2 of 27 (by 4 to 5%), and to such a deeper minimum in 1 of 28 (by 7% of its binding). Cells about twice as large moved 10 barriers by 0.05 eV on average (1.5% of their mean, but 45% of the smallest), and their binding energies by up to 7%, though the cases that depend most on the k-mesh weren't among them. In 4 cases VASP, on the same structures, differed by up to 0.02 eV in the barrier (at most 8%) and up to 0.13 eV in the binding energy (29% of that one).", "definitions": "A minimum counts if the guest has pulled none of the sheet's atoms from its place, or else only where no other was found. A landing is the lowest such one that an atom dropped from that side relaxed into, which can lie within the sheet, or at which the proposed paths stopped at over 0.5 Å from the middle on that side, if the way from there has the same top. A barrier is the path's top over that landing, so it leaves out the energy to get away again afterwards. The binding energy is the free atom's and the empty sheet's, less that of the deepest minimum that counts, which needn't lie on the path. A height is over the sheet's middle plane, as that lies about the atom. The solid metal is fcc Rh.", "empty_sheet": {"cell": "B36N36", "unstrained_lattice_constant_A": 2.499, "faces_are_alike": true, "widest_straight_channel_radius_to_the_nuclei_A": 1.5, "buckling_A": 0.0, "cell_moment_muB": {"r²SCAN+rVV10": 0.0, "HSE06+rVV10": 0.0, "rev-vdW-DF2": 0.0, "RPBE": 0.0}, "highest_filled_and_lowest_empty_level_from_the_upper_vacuum_eV": {"r²SCAN+rVV10": [-6.19, -1.14], "HSE06+rVV10": [-6.73, -1.08]}}, "free_atom_moment_muB": {"r²SCAN+rVV10": 3.0, "HSE06+rVV10": 3.0, "rev-vdW-DF2": 3.0, "RPBE": 3.0}, "energies": {"barrier_from_above_eV": {"r²SCAN+rVV10": 4.81, "HSE06+rVV10": 5.18, "rev-vdW-DF2": 4.82, "RPBE": 5.1}, "binding_energy_eV": {"r²SCAN+rVV10": 1.31, "HSE06+rVV10": 1.24, "rev-vdW-DF2": 1.62, "RPBE": 0.89}, "top_over_the_free_atom_eV": {"r²SCAN+rVV10": 3.5, "HSE06+rVV10": 3.95, "rev-vdW-DF2": 3.2, "RPBE": 4.22}, "deepest_minimum_over_the_solid_metal_eV": {"r²SCAN+rVV10": 4.48}, "top_over_the_solid_metal_eV": {"r²SCAN+rVV10": 9.29}}, "agreement": {"barrier_from_above": "The 4 functionals span 0.37 eV (8% of r²SCAN+rVV10's value), and agree on the sign.", "binding_energy": "The 4 functionals span 0.73 eV (56% of r²SCAN+rVV10's value), and agree on the sign.", "top_over_the_free_atom": "The 4 functionals span 1.02 eV (29% of r²SCAN+rVV10's value), and agree on the sign."}, "rates": {"about": "log₁₀ of the passages a second of an atom at the upper landing, by Arrhenius's law with an assumed, and not calculated, attempt frequency of 10¹³ per second. It leaves out getting away on the far side, and the atom's leaving by easier ways.", "at_100_C": {"r²SCAN+rVV10": -52.0, "HSE06+rVV10": -57.0, "rev-vdW-DF2": -52.1, "RPBE": -55.9, "spread_in_decades": 5.0}, "at_400_C": {"r²SCAN+rVV10": -23.0, "HSE06+rVV10": -25.8, "rev-vdW-DF2": -23.1, "RPBE": -25.2, "spread_in_decades": 2.8}}, "landing_from_above": {"height_A": 1.89, "nearest_neighbours_A": {"N": [2.1], "B": [2.23, 2.25]}, "guest_hirshfeld_moment_muB": 0.93, "guest_bader_charge_e": 0.14, "largest_move_of_a_sheet_atom_A": 0.08, "cell_moment_muB": {"r²SCAN+rVV10": 1.0, "HSE06+rVV10": 1.0, "rev-vdW-DF2": 1.0, "RPBE": 1.0}, "highest_filled_and_lowest_empty_level_from_the_upper_vacuum_eV": {"r²SCAN+rVV10": [-4.37, -3.2], "HSE06+rVV10": [-5.15, -2.51]}}, "top_of_the_path": {"height_A": 0.1, "nearest_neighbours_A": {"B": [1.88, 1.99, 2.42], "N": [1.94, 2.06]}, "guest_hirshfeld_moment_muB": 0.7, "guest_bader_charge_e": 0.01, "sheet_bonds_opened": ["B–N from 1.50 to 3.27 Å", "B–N from 1.50 to 2.90 Å"], "largest_move_of_a_sheet_atom_A": 1.64, "cell_moment_muB": {"r²SCAN+rVV10": 1.0, "HSE06+rVV10": 1.0, "rev-vdW-DF2": 1.0, "RPBE": 1.0}, "highest_filled_and_lowest_empty_level_from_the_upper_vacuum_eV": {"r²SCAN+rVV10": [-4.96, -4.09], "HSE06+rVV10": [-5.6, -3.51]}, "energy_of_bending_the_sheet_alone_eV": 9.75}, "path": {"about": "From above to below, in r²SCAN+rVV10. Energies count from the landing from above, and the images' include the smearing's entropy.", "steps": [{"minimum_eV": 0.0, "height_A": 1.89, "nearest_neighbours_A": {"N": [2.1], "B": [2.23, 2.25]}}, {"hop": "climbed", "top_eV": 4.81, "images_height_A": [1.89, 1.82, 1.58, 1.32, 0.82, 0.1, -0.72, -1.05], "images_eV": [0.0, 0.29, 1.74, 3.3, 4.04, 4.81, 3.64, 3.37], "images_cell_moment_muB": [1.0, 1.0, 1.0, 1.0, 1.0, 1.0, 1.0, 1.0]}, {"minimum_eV": 3.37, "height_A": -1.05, "nearest_neighbours_A": {"B": [1.92, 2.01, 2.38], "N": [2.02, 2.03]}}, {"hop": "climbed", "top_eV": 3.47, "images_height_A": [-1.05, -1.29, -1.55, -1.74, -1.87, -1.86, -1.89], "images_eV": [3.37, 3.47, 2.83, 1.13, 0.15, 0.04, 0.0], "images_cell_moment_muB": [1.0, 1.0, 1.0, 1.0, 1.0, 1.0, 1.0]}, {"minimum_eV": 0.0, "height_A": -1.89, "nearest_neighbours_A": {"N": [2.1], "B": [2.23, 2.25]}}], "higher_paths_tops_eV": [5.82]}, "structures": {"about": "Cartesian positions in Å, from r²SCAN+rVV10, of the guest and of 24 of the sheet's atoms about its way.", "cell": [[15.596, 0.0, 0.0], [-7.798, 13.507, 0.0], [0.0, 0.0, 14.0]], "empty": ["B 0.00 1.50 0.00", "N 1.30 0.75 0.00", "B -1.30 3.75 0.00", "N 0.00 3.00 0.00", "B 2.60 -3.00 0.00", "B 1.30 -0.75 0.00", "N 2.60 -1.50 0.00", "B 2.60 1.50 0.00", "N 3.90 0.75 0.00", "B 1.30 3.75 0.00", "N 2.60 3.00 0.00", "B 3.90 -0.75 0.00", "N -3.90 0.75 0.00", "B -2.60 -3.00 0.00", "N -1.30 -3.75 0.00", "B -3.90 -0.75 0.00", "N -2.60 -1.50 0.00", "B -2.60 1.50 0.00", "N -1.30 0.75 0.00", "N -2.60 3.00 0.00", "B 0.00 -3.00 0.00", "N 1.30 -3.75 0.00", "B -1.30 -0.75 0.00", "N 0.00 -1.50 0.00"], "landing_from_above": ["Rh -0.67 0.41 1.90", "B 0.01 1.52 0.08", "N 1.32 0.74 0.00", "B -1.29 3.76 0.00", "N 0.00 3.03 0.01", "B 2.61 -3.01 -0.01", "B 1.31 -0.76 -0.01", "N 2.61 -1.51 -0.01", "B 2.61 1.50 0.00", "N 3.91 0.75 0.00", "B 1.30 3.76 0.01", "N 2.60 3.00 0.01", "B 3.91 -0.75 -0.01", "N -3.91 0.75 -0.01", "B -2.61 -3.01 0.01", "N -1.30 -3.75 0.01", "B -3.90 -0.76 0.00", "N -2.62 -1.51 0.02", "B -2.63 1.52 -0.02", "N -1.32 0.76 -0.07", "N -2.61 3.01 -0.01", "B 0.01 -3.01 0.00", "N 1.31 -3.76 -0.01", "B -1.31 -0.77 0.08", "N 0.02 -1.52 -0.01"], "top_of_the_path": ["Rh -0.26 0.69 -0.18", "B -0.61 2.17 -1.28", "N 1.54 0.51 0.54", "B -1.41 3.96 -0.28", "N -0.10 3.36 -0.73", "B 2.67 -3.10 0.15", "B 1.46 -0.93 0.37", "N 2.71 -1.64 0.19", "B 2.64 1.40 0.19", "N 3.96 0.69 0.10", "B 1.28 3.81 -0.26", "N 2.54 2.95 -0.04", "B 3.97 -0.82 0.14", "N -3.91 0.79 -0.18", "B -2.57 -3.07 0.06", "N -1.28 -3.84 0.13", "B -3.84 -0.73 -0.09", "N -2.54 -1.57 -0.02", "B -2.79 1.71 -0.56", "N -1.72 1.36 -1.46", "N -2.69 3.17 -0.18", "B 0.06 -3.16 0.23", "N 1.36 -3.86 0.17", "B -1.18 -1.06 0.03", "N 0.10 -1.72 0.35"]}, "run_times": ["relaxation with r²SCAN+rVV10 in our DFT code (2 atoms): 4 s on 8 vCPUs (AMD EPYC).", "starting structures, relaxed by the learned potential PET-MAD-S 1.6 (72 atoms): 56 s on 4 vCPUs (AMD EPYC).", "r²SCAN+rVV10 relaxations in our DFT code, with searches for lower electronic states, 8 runs (72 to 73 atoms): 21 to 353 s each on 16 vCPUs (AMD EPYC, Intel Xeon).", "a search for resting places and paths, by the learned potential PET-MAD-S 1.6 (73 atoms): 299 s on 8 vCPUs (Intel Xeon).", "r²SCAN+rVV10 climbing elastic band in our DFT code, with a search for lower electronic states at its top, 3 runs (73 atoms): 470 to 893 s each on 16 vCPUs (AMD EPYC, Intel Xeon).", "single points in our DFT code, with searches for lower electronic states, by r²SCAN+rVV10, rev-vdW-DF2, RPBE, 4 runs (1 to 73 atoms): 53 to 129 s each on 16 vCPUs (AMD EPYC).", "HSE06+rVV10 single point in our DFT code, started from r²SCAN+rVV10's, with searches for lower electronic states, 4 runs (1 to 73 atoms): 14 to 23 s each on one H200.", "single points in our DFT code, with searches for lower electronic states, by r²SCAN+rVV10 (72 atoms): 45 s on 16 vCPUs (AMD EPYC).", "r²SCAN+rVV10 relaxation of the solid metal in our DFT code (1 atoms): 10 s on 8 vCPUs (AMD EPYC)."]}